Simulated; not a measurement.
{"property": "adsorption energy", "adsorbate": "AlMe2Cl", "adsorbate_name": "chlorodimethylaluminium", "adsorbate_formula": "C2H6AlCl", "surface": "bare CoSi₂(111), ending in a Si–Co–Si trilayer", "series": ["Adsorption of the methylaluminium chlorides on bare CoSi₂(111), ending in a Si–Co–Si trilayer, changing the number of Cl", "Adsorption of compounds of Al on bare CoSi₂(111), ending in a Si–Co–Si trilayer, changing the ligands", "Adsorption of AlMe2Cl on bare silicides and aluminides, changing the compound"], "definition": "The energy of the slab with one adsorbate, less those of the relaxed clean slab and the free adsorbate, so that a negative one means binding. It has no zero-point, thermal or spin–orbit term.", "method": "Plane-wave PAW DFT, with a dipole correction and Gaussian smearing of 0.2 eV, extrapolated to none. r²SCAN+rVV10 relaxed the slabs at a cutoff of 570 eV with a shifted 3×3 mesh. rev-vdW-DF2 and vdW-DF2 each relaxed the lowest structure and its references again, with no search of its own (so a looser form may be lower in it) and with the slab scaled to its own lattice, at 510 eV (570 for vdW-DF2). The free adsorbate is in a box, at Γ with 0.01 eV of smearing, relaxed from a conformer that the learned potential OrbMol chose. The DFT code's cutoffs are the middle of a smooth edge, and its single points have its search for lower electronic states. The slab's runs have no spin.", "slab": "The slab was cut from the bulk crystal, with 3 Si–Co–Si trilayers. The lowest is held at the bulk's places. Its cell has 54 Si and 27 Co, and one adsorbate on one side, which is 0.91 per nm².", "search": "The learned potential PET-MAD with D3 and another learned potential proposed poses from 240 starts and 48 further moves. DFT took a few steps in 13 trials, and went on to relax 7. The search was for the whole molecule, and didn't look for its reactions, whose products may lie much lower. Starts were put in contact, so a barrier may lie between the gas and a structure here.", "known_errors": "This sort of face wasn't checked against measurements. On others r²SCAN+rVV10 mostly bound small adsorbates too strongly, with mean errors of 23% for atoms, radicals and CO on bare metals, 31% for other molecules there and 41% on bare conducting compounds. Against the RPA on its own structures, on Cu, Ru, Mo and TiN, r²SCAN+rVV10 bound molecules more strongly by 0.42 eV on average (44%, in 38 cases), and atoms and radicals by 0.45 eV (12%, in 17). rev-vdW-DF2 did so by 21% and 13%. In 70 random cases, two searches that were at least as thorough as this one differed by over 0.05 eV in five (by up to 1.2 eV, or about 50%), and in a sixth only one of them found a minimum with the molecule whole. So a lower structure is missed in a few per cent or more. In 25 cases, 1.3 to 2 times the area moved the energy by 0.02 eV on average (1%), and 0.19 at most. On ten metallic faces two more held layers moved CO's and O's energies by 0.06 eV on average (2%), and by 0.13 at most.", "notes": ["The energies count from a single molecule, but its vapour can be largely dimers or larger clusters, from which it would bind less strongly."], "adsorption_energy_eV": {"r²SCAN+rVV10": -1.4, "rev-vdW-DF2": -1.17, "vdW-DF2": -0.4}, "agreement": "The 3 functionals agree on the sign. They span 1.00 eV, or 71% of r²SCAN+rVV10's value.", "the_same_from_half_of_[AlMe2Cl]2_eV": {"r²SCAN+rVV10": -0.68, "rev-vdW-DF2": -0.53, "vdW-DF2": 0.13}, "lower_product_from_another_start": {"about": "So in r²SCAN+rVV10 the whole adsorbate is at best metastable. The barrier to this wasn't calculated and may be high, and other products may lie lower.", "binding": "It is split into CH3AlCl (bonded to the surface's Co and Si) and CH3 (bonded to the surface's Si). Within the adsorbate 1 Al–C bond opened.", "energy_from_the_same_zero_eV": {"r²SCAN+rVV10": -2.32, "rev-vdW-DF2": -1.99, "vdW-DF2": -1.22}}, "log10_of_the_desorption_rate_per_s": {"about": "Only an estimate, which takes the binding energy for the barrier. Its prefactor of 1e16 per second is assumed, and could be off by two or three powers of ten. Each 0.1 eV of error in the energy is about another, and r²SCAN+rVV10 mostly binds too strongly, so the true rate is probably higher, and may lie outside the range. A reaction may come first.", "150 °C": {"r²SCAN+rVV10": -1, "range_over_the_functionals": [-1, 11]}, "300 °C": {"r²SCAN+rVV10": 4, "range_over_the_functionals": [4, 12]}}, "in_r²SCAN+rVV10": {"geometry": {"about": "A bond here is a distance within 0.4 Å of the sum of two covalent radii, or 0.3 Å with H.", "binding": "Its Cl is bonded to 1 Si of the surface; its Al is bonded to 1 Co of the surface.", "bonds_to_the_surface": {"adsorbate Cl (which had bonds to 1 Al) to surface Si": {"ang": [2.21], "bond_index_ICOBI": [0.59]}, "adsorbate Al (which had bonds to 2 C and 1 Cl) to surface Co": {"ang": [2.56], "bond_index_ICOBI": [0.28]}}, "height_of_its_lowest_Al_over_the_outermost_Si_ang": 2.0, "its_most_changed_bonds_free_and_adsorbed_ang": {"Al–Cl": [[2.112, 2.436]], "Al–C": [[1.937, 1.978], [1.937, 1.975]]}, "angles_free_and_adsorbed_deg": {"at its bonded Al": [[116.4, 116.5, 127.1], [98.8, 100.5, 112.3]]}, "largest_move_in_the_slab_but_for_H_ang": {"Co": 0.11}, "shortest_distance_to_its_periodic_images_ang": 6.19}, "parts_of_the_energy_eV": {"straining_the_slab": 0.08, "straining_the_adsorbate": 1.49, "between_its_periodic_images_without_the_slab": -0.02, "joining_the_two_in_those_shapes": -2.95}, "rVV10's_term_within_the_whole_eV": -0.42, "bader_charges_e": {"net_on_the_adsorbate's_atoms": -0.01, "at_its_closest_bonds_before_and_after": {"adsorbate Cl (which had bonds to 1 Al)": [-0.85, -0.8], "surface Si": [0.41, 0.84], "adsorbate Al (which had bonds to 2 C and 1 Cl)": [2.36, 2.27], "surface Co": [-1.02, -1.44]}}, "dipole_of_the_free_adsorbate_debye": 2.09, "work_function_clean_and_covered_eV": [5.33, 5.17], "d_band_centre_of_the_clean_site_from_the_fermi_level_eV": {"Co": -1.27}, "structure": {"about": "In Å, from the slab's nearest atom, with z along the outward normal.", "cell_ang": [[11.259, 0.0, 0.0], [-5.629, 9.75, 0.0], [0.0, 0.0, 29.0]], "adsorbate": ["Al 1.89 1.14 2.02", "C 1.34 2.75 3.02", "H 0.42 3.22 2.66", "H 2.11 3.52 3.07", "H 1.16 2.40 4.04", "C 3.12 -0.01 3.06", "H 2.74 0.02 4.09", "H 4.14 0.38 3.08", "H 3.17 -1.05 2.75", "Cl -0.17 -0.15 2.20"], "nearest_atoms_of_the_slab": ["Si 0.00 0.00 0.00", "Co 1.89 1.09 -0.54", "Si 1.89 3.26 0.03", "Si 3.76 0.01 0.03", "Co 0.02 4.34 -0.62", "Si -1.87 3.27 -0.02", "Co 0.01 -2.17 -0.73", "Co 3.77 -2.15 -0.61", "Co -1.87 1.10 -0.73", "Si 1.89 -3.25 -0.02"]}}, "as_the_other_functionals_relaxed_it": {"rev-vdW-DF2": {"lattice_longer_by_percent": 0.8, "bond_from_its_Cl_to_Si_ang": 2.24}, "vdW-DF2": {"lattice_longer_by_percent": 3.1, "bond_from_its_Cl_to_Si_ang": 2.34}}, "orbital_levels_from_the_vacuum_eV": {"about": "An empty level within 1.2 eV of the vacuum is left out.", "r²SCAN+rVV10": {"free_adsorbate": {"highest_filled": -6.88}}}, "runs_below": "They are those on the slab with its adsorbate, and any that ran out of memory. The references' had like inputs, and are left out with their warnings. The first steps were stopped after six on purpose, which the DFT code can call a failure.", "run_times": ["relaxations with a learned potential, and not DFT (91 atoms): 37 s on one shared H100.", "search for poses with the learned potential PET-MAD-S 1.6.0 and D3 (91 atoms): 841 s on 16 vCPUs (Intel Xeon).", "r²SCAN+rVV10 first steps from several poses in the DFT code, 4 runs (91 atoms): 866 to 1,229 s each on 8 vCPUs (AMD EPYC, Intel Xeon).", "r²SCAN+rVV10 relaxation, 7 runs (91 atoms): 317 to 844 s each on 8 vCPUs (AMD EPYC).", "r²SCAN+rVV10 single point, 2 runs (91 atoms): 546 to 770 s each on 8 vCPUs (AMD EPYC, Intel Xeon).", "rev-vdW-DF2 relaxation, 2 runs (91 atoms): 515 to 919 s each on 8 vCPUs (Intel Xeon).", "rev-vdW-DF2 single point, 2 runs (91 atoms): 206 to 212 s each on 8 vCPUs (Intel Xeon).", "vdW-DF2 relaxation, 2 runs (91 atoms): 675 to 1,380 s each on 8 vCPUs (AMD EPYC, Intel Xeon).", "vdW-DF2 single point, 2 runs (91 atoms): 79 to 92 s each on 8 vCPUs (AMD EPYC).", "run in the DFT code that needed more memory: 62 s on 8 vCPUs (AMD EPYC)."]}